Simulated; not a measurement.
{"formula": "Ag2IrO4", "space_group": "C2/m", "property": "orbital make-up of the electronic states", "method": {"name": "r²SCAN, with Löwdin's projections of the states", "program": "our DFT code", "known_error": "In our tests on 61 crystals, our DFT code and VASP agreed within 0.05 eV on a centre and 1 point on a share nine times in ten, but another choice of orbitals often changes a share by 10 to 60% of itself, and typically moves a centre by 0.1 eV, or by 0.3 for an early metal's d and 0.7 for a metal's p."}, "notes": ["Our DFT code projects the states on free atoms' orbitals, made orthogonal by Löwdin's method, and our own script averages over energy, so counts and shares are approximate.", "A shell's centre is the mean energy of the middle 80% of its filled states, over all its element's atoms, and its marks are the means around their 10% and 90% points. Its count includes its share of the bonds, so a formally empty shell has one too.", "What a shell has below the lowest energy that is counted, as in the 2s bands of N, O and F, is left out, so its count can be short.", "Energies are from the Fermi level, and states are counted down to −12 eV. A shell may have gaps between its marks, so its centre is a mean and needn't be a level. Weight in a distant band can pull a mark far out, and the centre too.", "Densities of states are of both spins, and are converged to about 5%, except beside narrow peaks and in dips. Those at the Fermi level are averaged over about 0.1 eV, so beside a steep edge they take in its tail.", "The rest of the states lies in shells that aren't named, such as most elements' outer s, or in no orbital, as between the atoms. Most metals' empty p shells aren't projected on, so their neighbours' counts and shares take in part of that weight.", "These states are calculated without spin–orbit coupling, which would split Ir 5d.", "The remaining notes are on the crystal's structure and ground state.", "Without a U, r²SCAN can turn an insulating oxide or halide with moments into a metal.", "The magnetic orders were compared without spin–orbit coupling, which is strong on Ir, and can change which is lowest.", "r²SCAN can give a metal moments that are too large, or that the real one lacks, and can choose the wrong order."], "caution": "The crystal's structure or ground state is in some doubt; see the notes after the results.", "values": {"filled_shells": {"Ag 4d": {"electrons_per_atom": 9.6, "centre_eV": -3.38, "lower_mark_eV": -5.2, "upper_mark_eV": -1.7}, "Ir 5d": {"electrons_per_atom": 6.3, "centre_eV": -4.63, "lower_mark_eV": -7.6, "upper_mark_eV": -0.8}, "O 2p": {"electrons_per_atom": 4.9, "centre_eV": -4.25, "lower_mark_eV": -7.3, "upper_mark_eV": -1.2}}, "states_at_the_fermi_level_per_eV_per_atom": 0.44, "mean_states_per_eV_per_atom_in_ranges_from_the_fermi_level": {"−1.5 to 0 eV": 0.53, "−0.3 to 0 eV": 0.31, "0 to 0.3 eV": 0.64, "0 to 1.5 eV": 0.28}, "shares_at_the_fermi_level_percent": {"O 2p": 48, "Ir 5d": 35, "Ag 4d": 12, "the rest": 6}, "states_at_the_fermi_level_per_eV_per_atom_of_its_element": {"Ag 4d": 0.18, "Ir 5d": 1.08, "O 2p": 0.37}}, "structure": {"cell": {"a": 12.238, "b": 3.099, "c": 5.064, "beta": 111.99}, "sites": [["Ag", "4i", 0.3052, 0, 0.3399], ["Ir", "2a", 0, 0, 0], ["O", "4i", 0.1463, 0, 0.9676], ["O", "4i", 0.4504, 0, 0.7359]], "relaxed_in": "r²SCAN", "starting_structure": "a calculated one from the Alexandria database"}, "ground_state": {"method": "r²SCAN", "program": "our DFT code", "energy_above_hull_meV_per_atom": 2, "magnetic_order": "ferromagnetic", "kind_of_order_is_decided_in_this_method": false}, "notes_on_the_results": {"notes": ["Within 1.5 eV of the Fermi level the density of states, per eV and atom and averaged over about 0.1 eV, is highest (0.90) at the lower end of that range. Within 1.5 eV of the Fermi level it is lowest (0.000) at the upper end of that range.", "The remaining notes are on the crystal's structure and ground state.", "The magnetic order is undecided, since the lowest states are too close to rank with confidence.", "Spin–orbit coupling takes the ground state's largest spin moment from 0.33 to 0.20 μB."]}, "run_times": {"this_property": ["Our DFT code, r²SCAN single point with density of states (7 atoms, 1,152 k-points, 6,776-point k-mesh for the density of states, spin-polarised): 1.8 min on 16 vCPUs (AMD EPYC)."]}}